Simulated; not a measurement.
{"formula": "MgAg3Au", "space_group": "Cmcm", "property": "relaxed structure and formation energy", "method": {"name": "r²SCAN", "program": "dft", "known_error": "On alloys and other crystals with few anions or none in our tests, it missed measured formation enthalpies by 0.05 eV per atom and volumes by 1.5% on average. Its competing phases and elements may have used any of our builds. Put on one zero, their energies agreed within 0.13 meV per atom in nine of ten, but about one magnetic run in fifty ended in another state."}, "notes": ["A learned potential took the relaxation's first steps, and DFT finished it. No distortion of lower symmetry was looked for, except any that an order of spins or orbitals brings, so the crystal may be unstable against one.", "The values with spin–orbit coupling rest on a further run, with no atom moved. All the others leave it out.", "The hull is built from a list of measured and predicted phases of these elements, in the same method. Most of those were relaxed by a learned potential and then loosely by DFT, which in a few left the potential's cell as it was.", "In our tests the cohesive energies of 22 transition metals missed by 0.4 eV per atom on average, and a compound carries its elements' errors in proportion.", "The states at the Fermi level are averaged over about 0.1 eV.", "A label such as Ag1 counts that element's sites, in the structure's order.", "The formation energy is relative to hcp Mg, fcc Ag and fcc Au.", "Our list of phases has no other structure of this formula, so none was compared."], "values": {"formation_energy_eV_per_atom": -0.212, "energy_above_hull_meV_per_atom": 32, "cohesive_energy_eV_per_atom": 2.96, "band_gap_eV": 0.0, "states_at_fermi_level_per_eV_per_atom": 0.26, "unenhanced_sommerfeld_coefficient_mJ_per_K2_per_mol_of_atoms": 0.6, "density_g_per_cm3": 10.45, "volume_Å3_per_atom": 17.31, "magnetic_order": "none", "formation_energy_with_spin_orbit_eV_per_atom": -0.214, "band_gap_with_spin_orbit_eV": 0.0, "states_at_fermi_level_with_spin_orbit_per_eV_per_atom": 0.26, "dimensions_of_bonding": 3, "is_polar": false, "nearest_neighbours_Å": {"Ag–Ag": 2.86, "Mg–Au": 2.86}, "neighbours": {"Mg": "4 Au at 2.86 Å and 8 Ag (4 at 2.91, 2 at 2.95 and 2 at 2.96 Å) [cuboctahedron]", "Ag1": "8 Ag (4 at 2.86, 2 at 2.89 and 2 at 2.94 Å), 2 Au at 2.91 Å and 2 Mg at 2.96 Å [cuboctahedron]", "Ag2": "4 Ag at 2.86 Å, 4 Mg (2 at 2.91 and 2 at 2.95 Å) and 4 Au (2 at 2.92 and 2 at 2.96 Å) [cuboctahedron]", "Ag3": "8 Ag (4 at 2.86, 2 at 2.92 and 2 at 2.94 Å), 2 Mg at 2.91 Å and 2 Au at 2.93 Å [cuboctahedron]", "Au": "4 Mg at 2.86 Å and 8 Ag at 2.91 to 2.96 Å [cuboctahedron]"}, "shortest_distances_of_other_pairs_Å": {"Mg–Mg": 3.99, "Au–Au": 3.99}, "lowest_mixture_of_other_formulas": [{"formula": "Ag", "share_of_atoms": 0.6}, {"formula": "MgAu", "space_group": "Pm-3m", "share_of_atoms": 0.4, "formation_energy_eV_per_atom": -0.61, "structure_is_from": "the Materials Project"}], "energy_above_that_mixture_meV_per_atom": 32}, "structure": {"cell": {"a": 4.103, "b": 21.168, "c": 3.987}, "sites": [["Mg", "4c", 0, 0.1501, 0.25], ["Ag", "4c", 0, 0.5494, 0.25], ["Ag", "4c", 0, 0.7501, 0.25], ["Ag", "4c", 0, 0.9497, 0.25], ["Au", "4c", 0, 0.3508, 0.25]], "relaxed_in": "r²SCAN", "before_relaxation": {"source": "a calculated one from the Alexandria database", "space_group": "Cmcm", "cell": {"a": 4.079, "b": 21.272, "c": 4.121}, "sites": [["Mg", "4c", 0, 0.1501, 0.25], ["Ag", "4c", 0, 0.5499, 0.25], ["Ag", "4c", 0, 0.7498, 0.25], ["Ag", "4c", 0, 0.9497, 0.25], ["Au", "4c", 0, 0.3503, 0.25]]}}, "notes_on_the_results": {"notes": ["The relaxed crystal is itself among the listed phases, one from Alexandria.", "No lower state came from starting with parallel spins."]}, "run_times": {"relaxation_and_ground_state": ["The learned potential PET-MAD, first guess at the structure, which DFT may not use (10 atoms): 13 s on 4 vCPUs (AMD EPYC).", "r²SCAN single point, 5 runs (10 atoms): from 11 s (243 k-points, light settings) to 25 s (528 k-points) on 4 vCPUs (AMD EPYC), summing to 83 s.", "r²SCAN relaxation, 2 runs (10 atoms): 12 s (243 k-points, 6 steps) and 15 s (528 k-points, 5 steps) on 16 vCPUs (AMD EPYC).", "r²SCAN single point with band energies (10 atoms, 240 k-points, bands at 230 k-points): 15 s on 16 vCPUs (AMD EPYC).", "r²SCAN single point with density of states (10 atoms, 100 k-points, 800-point k-mesh for the density of states): 10 s on 16 vCPUs (AMD EPYC).", "r²SCAN+SOC single point with density of states (10 atoms, 100 k-points, 800-point k-mesh for the density of states): 28 s on 16 vCPUs (AMD EPYC).", "Together these used 28 vCPU-minutes."]}}